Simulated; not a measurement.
{"material": "amorphous SiO₂/largely crystalline HfO₂ with an oxide layer of 75% Li and 25% Ca", "family": "dipole layers between amorphous silica and largely crystalline hafnia", "design": {"dopant": "Li", "codopant": "Ca", "share": 25}, "added_cations_1e14_per_cm2": {"Ca": 1.81, "Li": 5.44}, "method": "Learned potentials made this structure. NEP89 quenched the two films, and PET-MAD relaxed them, and then, with every mass set to 25 u, melted the middle of the stack at 5000 K, held it at 3200 K for 4.5 ps, cooled it to 1400 K in 9 ps and then to 100 K, and relaxed it. r²SCAN at 500 eV (PAW, Γ point, dipole correction) then relaxed it for up to 12 steps, towards 0.12 eV/Å. Atoms tagged 0 stayed where the potentials put them, and those tagged 2 moved as one body. The undoped stacks' and crystalline oxides' values were calculated beforehand in the DFT code, with the same PAW files. A threshold shift is the vacuum step of a blank, which is the same stack with a layer of HfO₂, less this stack's.", "check_against_measurements": "This method missed its check: for six elements, differences between mean shifts were 0.32 V off, where 0.25 was allowed and predicting no change gives 0.44. That supports a large change's direction, and not its size. The other quantities are unchecked. No measured shift was compared for Ca. No measured shift was compared for Li.", "limits": "There is no silicon channel, gate metal or fixed charge, and the layer was put at the interface by hand. The potentials have no explicit long-range electrostatics. PET-MAD's energies favour large dipoles more than r²SCAN's do, so it probably exaggerates differences between layers. The slab's free faces can set its gap. The melt's height is fixed by an assumed volume for each oxide, which the added thickness mostly repeats.", "note": "This is one small glass. Its step scatters from glass to glass by 0.6 to 1.2 V, depending on the layer, so only the mean of many is a prediction. A state's shares are as the DFT code divides it among the atoms, and another division would give other shares.", "zero_of_the_shifts": "The blank only adds HfO₂ to HfO₂, which should shift nothing, yet its vacuum step lies 0.26 ± 0.05 V from that of the stack with no layer, for an unknown cause. So the zero of these shifts is unsure by about that much, and those from the blank were mostly more negative than the measured ones.", "threshold_shift_of_all_cells_V": {"mean": -0.872, "standard_error": 0.086, "cells": 127, "mean_from_the_stack_with_no_layer": -0.613}, "r2SCAN": {"vacuum_step_hafnia_less_silica_eV": 0.493, "slab_gap_eV": 3.428, "highest_filled_state_shares": {"O": 0.93, "Si": 0.0, "Hf": 0.04, "Ca": 0.02, "Li": 0.0}, "lowest_empty_state_shares": {"O": 0.65, "Si": 0.25, "Hf": 0.0, "Ca": 0.0, "Li": 0.1}, "threshold_shift_V": -1.987, "largest_force_left_eV_per_angstrom": 0.078, "dopants": {"Ca": {"effective_coordination_number": 4.07, "oxygen_bond_angstrom": 2.279, "share_of_its_oxygens_on_Si": 0.43, "share_of_its_oxygens_on_Hf": 0.57}, "Li": {"effective_coordination_number": 3.44, "oxygen_bond_angstrom": 1.975, "share_of_its_oxygens_on_Si": 0.47, "share_of_its_oxygens_on_Hf": 0.59}}, "Si_O_Si_bridges": 45, "oxygens_on_one_Si": 6, "O_O_bonds": 0}, "HSE06_on_that_structure": {"vacuum_step_hafnia_less_silica_eV": 0.415, "slab_gap_eV": 4.393}, "structure_from_the_learned_potentials": {"cell_angstrom": [10.5, 10.5, 28.0], "elements": "O Si Si O O Si Si O O Si O O Si O O O O O Si O O O O O O O O O Si O O Si O O O Si Si O O O Si O O O Si O O Si O O Si Si Si O Si O O O O Si O O Si Si Si O Si Si O O O O Hf Hf O Hf Hf O O O Hf Hf O O O O O O O O O O Hf O O O Hf Hf Hf O O O O O O Hf O Hf O O O O O O O O O Hf Hf Hf O O O Hf O O O Hf O O Hf Hf Hf O O Hf O O Hf O O Hf O Hf Ca Ca O Li O Li Li O Li O Li Li O", "tags": "1000101111101001001100001010101011101111000010000101110001101010001001101211121122121222121222211212211122211212112222212111111212112122221111221111111111111", "positions_angstrom": [[10.471, 0.282, 9.986], [2.773, 7.508, 6.288], [5.548, 6.995, 7.092], [3.584, 1.217, 8.033], [2.559, 1.77, 10.13], [3.217, 6.475, 8.798], [8.98, 5.38, 10.51], [0.24, 3.129, 13.7], [3.177, 9.701, 9.934], [6.211, 10.332, 10.864], [7.707, 2.594, 9.473], [2.497, 7.604, 7.887], [2.033, 2.276, 11.579], [8.548, 8.969, 6.13], [0.393, 4.509, 6.866], [9.892, 9.405, 12.137], [6.854, 7.806, 7.604], [10.115, 5.268, 9.229], [3.655, 0.704, 9.557], [5.491, 8.864, 10.78], [9.142, 8.653, 8.7], [6.147, 5.694, 6.33], [2.276, 0.732, 5.9], [8.913, 0.657, 7.667], [0.674, 7.279, 12.784], [10.33, 0.14, 5.522], [1.416, 0.839, 12.238], [8.212, 4.478, 7.574], [10.398, 0.356, 11.649], [4.796, 1.503, 5.75], [0.698, 3.077, 11.11], [2.027, 4.667, 6.82], [3.298, 7.066, 10.331], [9.391, 1.552, 11.987], [5.085, 0.88, 10.275], [0.05, 9.358, 9.12], [6.51, 3.759, 9.631], [6.228, 0.706, 14.924], [6.72, 0.283, 12.328], [3.521, 8.632, 12.5], [6.69, 4.342, 7.031], [7.545, 0.778, 5.406], [4.416, 7.71, 6.136], [2.776, 3.269, 6.41], [6.615, 1.44, 13.517], [5.593, 3.934, 8.173], [2.401, 5.958, 5.852], [9.656, 5.201, 7.682], [9.346, 6.672, 7.071], [9.139, 4.36, 11.788], [8.824, 0.057, 6.135], [4.784, 3.483, 12.277], [10.358, 7.904, 11.583], [0.657, 8.297, 10.196], [1.202, 10.078, 6.228], [2.55, 5.073, 8.308], [4.798, 6.534, 8.452], [9.145, 6.879, 11.132], [5.417, 3.451, 10.755], [6.364, 1.635, 6.163], [7.437, 5.087, 10.01], [6.475, 1.238, 7.746], [9.992, 3.059, 12.323], [3.366, 1.736, 6.517], [7.773, 1.135, 8.729], [0.888, 9.844, 7.818], [3.841, 8.534, 10.944], [8.456, 7.984, 7.396], [6.737, 3.186, 5.918], [3.136, 3.214, 12.24], [7.49, 10.491, 9.844], [1.851, 8.677, 5.634], [4.237, 3.41, 18.405], [4.436, 2.136, 22.168], [7.691, 1.711, 17.38], [8.055, 3.301, 18.509], [0.972, 8.473, 18.322], [2.684, 0.988, 22.592], [6.082, 6.184, 15.186], [8.095, 9.781, 16.879], [2.682, 10.053, 21.064], [6.188, 10.052, 21.063], [5.26, 4.817, 12.955], [4.435, 3.389, 20.586], [5.146, 2.146, 13.15], [6.187, 8.679, 22.533], [9.686, 8.678, 22.544], [7.946, 8.641, 20.581], [9.792, 7.325, 18.712], [2.683, 6.24, 22.593], [6.246, 9.828, 18.856], [4.435, 0.664, 20.777], [9.683, 4.798, 21.069], [7.935, 5.917, 20.773], [6.186, 0.987, 22.591], [2.736, 9.836, 18.942], [7.976, 8.452, 18.43], [4.435, 7.386, 22.165], [0.767, 6.659, 14.695], [0.927, 8.64, 20.581], [7.938, 3.391, 20.584], [0.96, 10.117, 17.071], [2.808, 0.888, 15.115], [4.82, 1.742, 17.258], [0.934, 0.668, 20.776], [2.682, 4.8, 21.071], [4.434, 5.914, 20.778], [0.887, 3.342, 18.329], [6.208, 4.222, 18.892], [6.187, 3.428, 22.539], [4.46, 9.621, 16.851], [7.937, 0.667, 20.772], [2.54, 6.076, 14.936], [7.941, 7.061, 17.0], [0.934, 3.389, 20.589], [2.681, 8.68, 22.532], [6.185, 6.239, 22.591], [7.937, 2.134, 22.166], [6.185, 4.801, 21.068], [6.266, 5.746, 17.047], [4.436, 8.639, 20.581], [4.456, 4.76, 17.017], [5.917, 7.228, 18.414], [6.262, 0.318, 16.912], [2.695, 7.39, 18.088], [9.754, 2.076, 18.873], [9.628, 4.626, 18.897], [7.937, 7.386, 22.164], [0.402, 7.532, 16.446], [9.681, 3.426, 22.542], [9.633, 0.701, 17.41], [2.858, 0.496, 17.042], [0.932, 7.387, 22.165], [2.613, 4.5, 18.996], [9.682, 6.235, 22.593], [9.685, 10.048, 21.066], [9.685, 0.983, 22.594], [0.933, 5.915, 20.777], [4.324, 8.443, 18.507], [9.658, 9.821, 18.947], [0.825, 4.767, 16.934], [9.622, 5.94, 17.18], [2.685, 3.429, 22.544], [0.934, 2.134, 22.171], [4.343, 6.641, 13.858], [7.527, 4.814, 14.09], [9.661, 5.549, 15.008], [2.67, 5.696, 16.966], [0.228, 2.172, 16.535], [10.389, 3.756, 15.429], [2.934, 10.189, 13.549], [7.668, 2.619, 13.638], [0.73, 2.057, 9.368], [7.955, 4.507, 16.868], [1.182, 1.873, 14.848], [4.444, 1.8, 14.964], [2.52, 2.142, 18.14]]}, "structure_after_r2SCAN": {"cell_angstrom": [10.5, 10.5, 28.0], "elements": "O Si Si O O Si Si O O Si O O Si O O O O O Si O O O O O O O O O Si O O Si O O O Si Si O O O Si O O O Si O O Si O O Si Si Si O Si O O O O Si O O Si Si Si O Si Si O O O O Hf Hf O Hf Hf O O O Hf Hf O O O O O O O O O O Hf O O O Hf Hf Hf O O O O O O Hf O Hf O O O O O O O O O Hf Hf Hf O O O Hf O O O Hf O O Hf Hf Hf O O Hf O O Hf O O Hf O Hf Ca Ca O Li O Li Li O Li O Li Li O", "tags": "1000101111101001001100001010101011101111000010000101110001101010001001101211121122121222121222211212211122211212112222212111111212112122221111221111111111111", "positions_angstrom": [[10.41, 0.277, 9.962], [2.773, 7.508, 6.288], [5.548, 6.995, 7.092], [3.584, 1.217, 8.033], [2.505, 1.688, 10.117], [3.217, 6.475, 8.798], [8.93, 5.401, 10.469], [0.239, 3.169, 13.533], [3.155, 9.646, 9.842], [6.174, 10.282, 10.816], [7.704, 2.594, 9.461], [2.497, 7.604, 7.887], [1.932, 2.252, 11.527], [8.548, 8.969, 6.13], [0.393, 4.509, 6.866], [9.817, 9.388, 12.1], [6.854, 7.806, 7.604], [10.115, 5.268, 9.229], [3.624, 0.664, 9.54], [5.455, 8.815, 10.717], [9.142, 8.653, 8.7], [6.147, 5.694, 6.33], [2.276, 0.732, 5.9], [8.913, 0.657, 7.667], [0.588, 7.207, 12.745], [10.33, 0.14, 5.522], [1.31, 0.83, 12.2], [8.212, 4.478, 7.574], [10.301, 0.347, 11.627], [4.796, 1.503, 5.75], [0.607, 3.014, 10.956], [2.027, 4.667, 6.82], [3.274, 7.032, 10.328], [9.296, 1.555, 11.942], [5.056, 0.834, 10.235], [0.05, 9.358, 9.12], [6.49, 3.75, 9.622], [5.907, 0.585, 14.772], [6.65, 0.234, 12.275], [3.436, 8.651, 12.426], [6.69, 4.342, 7.031], [7.545, 0.778, 5.406], [4.416, 7.71, 6.136], [2.776, 3.269, 6.41], [6.415, 1.373, 13.455], [5.593, 3.934, 8.173], [2.401, 5.958, 5.852], [9.656, 5.201, 7.682], [9.346, 6.672, 7.071], [9.071, 4.344, 11.699], [8.824, 0.057, 6.135], [4.662, 3.458, 12.181], [10.303, 7.892, 11.562], [0.649, 8.298, 10.198], [1.202, 10.078, 6.228], [2.55, 5.073, 8.308], [4.798, 6.534, 8.452], [9.081, 6.902, 11.063], [5.375, 3.398, 10.695], [6.364, 1.635, 6.163], [7.39, 5.102, 9.962], [6.475, 1.238, 7.746], [9.938, 3.059, 12.191], [3.366, 1.736, 6.517], [7.773, 1.135, 8.729], [0.888, 9.844, 7.818], [3.808, 8.517, 10.895], [8.456, 7.984, 7.396], [6.737, 3.186, 5.918], [3.013, 3.262, 12.106], [7.464, 10.469, 9.81], [1.851, 8.677, 5.634], [3.875, 3.233, 18.188], [4.071, 1.974, 21.924], [7.314, 1.546, 17.196], [7.698, 3.151, 18.271], [0.62, 8.332, 18.087], [2.32, 0.825, 22.348], [5.74, 6.133, 15.065], [7.742, 9.622, 16.642], [2.318, 9.891, 20.821], [5.823, 9.89, 20.819], [5.123, 4.806, 12.825], [4.07, 3.227, 20.342], [4.97, 2.095, 13.019], [5.823, 8.517, 22.289], [9.321, 8.516, 22.3], [7.581, 8.479, 20.337], [9.456, 7.183, 18.478], [2.318, 6.078, 22.349], [5.89, 9.662, 18.629], [4.071, 0.502, 20.533], [9.318, 4.636, 20.825], [7.57, 5.754, 20.529], [5.821, 0.825, 22.347], [2.376, 9.683, 18.697], [7.64, 8.311, 18.21], [4.07, 7.224, 21.921], [0.546, 6.364, 14.587], [0.562, 8.478, 20.337], [7.573, 3.229, 20.34], [0.61, 9.976, 16.824], [2.54, 0.81, 14.932], [4.461, 1.563, 17.072], [0.569, 0.505, 20.532], [2.317, 4.638, 20.827], [4.069, 5.752, 20.534], [0.532, 3.213, 18.072], [5.851, 4.068, 18.663], [5.822, 3.266, 22.295], [4.104, 9.45, 16.616], [7.572, 0.505, 20.529], [2.364, 5.935, 14.828], [7.581, 6.9, 16.823], [0.569, 3.227, 20.345], [2.316, 8.517, 22.289], [5.82, 6.076, 22.348], [7.572, 1.972, 21.923], [5.82, 4.638, 20.824], [5.888, 5.584, 16.886], [4.071, 8.477, 20.337], [4.124, 4.532, 16.766], [5.536, 7.066, 18.218], [5.907, 0.139, 16.742], [2.331, 7.227, 17.887], [9.414, 1.936, 18.614], [9.274, 4.481, 18.636], [7.572, 7.224, 21.92], [0.092, 7.367, 16.216], [9.316, 3.264, 22.299], [9.275, 0.559, 17.164], [2.517, 0.343, 16.839], [0.567, 7.225, 21.922], [2.25, 4.351, 18.728], [9.317, 6.073, 22.35], [9.32, 9.886, 20.823], [9.32, 0.821, 22.35], [0.568, 5.753, 20.534], [3.953, 8.276, 18.278], [9.302, 9.676, 18.696], [0.48, 4.637, 16.637], [9.254, 5.8, 16.958], [2.32, 3.267, 22.3], [0.569, 1.971, 21.927], [4.095, 6.601, 13.718], [7.232, 4.745, 14.058], [9.303, 5.397, 14.789], [2.38, 5.503, 16.821], [-0.135, 2.029, 16.269], [9.991, 3.586, 15.226], [2.739, 10.097, 13.48], [7.473, 2.534, 13.639], [0.709, 1.959, 9.301], [7.58, 4.352, 16.619], [0.973, 1.824, 14.696], [4.184, 1.737, 14.888], [2.144, 1.989, 17.913]]}, "run_times": ["melt and quench of 2 cells with the learned potential PET-MAD, 64 runs (157 atoms): 1,968 to 5,883 s each on 4 vCPUs (AMD EPYC, Intel Xeon).", "r²SCAN relaxation, 127 runs (157 atoms): 94 to 970 s each on 16 vCPUs (AMD EPYC, Intel Xeon).", "HSE06 single point, 4 runs (157 atoms): 369 to 795 s each on 16 vCPUs (AMD EPYC, Intel Xeon)."]}